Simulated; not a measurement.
{"material": "amorphous Zr₀.₇Ti₀.₃O₂ on 4H-SiC", "family": "amorphous insulators on GaN and silicon carbide", "design": {"channel": "4H-SiC", "host": "Zr", "guest": "Ti", "share": 0.3, "nitrogen": 0}, "what": "one periodic stack of amorphous Zr₀.₇Ti₀.₃O₂ and 4H-SiC(0001), with two interfaces", "formula": "Ti9Zr21C120H24O72Si120", "method": "Quenched from the melt with the learned potential PET-MAD, and partly relaxed in r²SCAN with the channel's inner planes held. The barriers use this stack's line-up, HSE06 edges for the channel, and dielectric-dependent PBE0 edges for the vibrating glass. The channel is two mirrored halves, whose backs are capped with hydrogen and face each other across a gap.", "check_against_measurements": {"summary": "Barriers for holes were compared with 18 photoemission values from three groups, mostly of simple oxides on GaN. A change of insulator within one group's values was 0.63 eV off, against 1.03 eV for predicting no change, but among the metal oxides alone it was hardly better than predicting no change. Barriers for electrons failed the same check (1.6 eV off, no better than no change), and oxynitrides, the interface's own dipole and the other properties are unchecked.", "properties": {"barrier for holes": {"bar": "missed, with an error in a change of 0.63 eV, where 0.5 was allowed and predicting no change gives 1.03", "least_change_taken_as_resolved": "0.65 eV"}}, "failed": {"barrier for electrons": "an error in a change of 1.63 eV, against a bar of 0.50 and 1.60 for predicting no change"}}, "known_limit": "Against 12 measured cases on GaN and SiC, ten of this method's conduction edges were within about 0.8 eV, as often high as low. MgO's was about 3 eV too low, and that of an oxide of Al and Ti 1.5 eV too high. So a change in the barrier for electrons between insulators was no better than predicting none.", "caveats": ["By our own rule, a cell is partly crystallised if its cations' strongest Bragg peak is over half a perfect crystal's. Glassy ones have 0.15 to 0.4 of it, and some lie between.", "The hybrid's gaps of these glasses can miss those of real films by about 2 eV either way. Silica's is 9.9 eV against a measured 8.9 (Afanas'ev and Stesmans, 2000), and MgO's barriers on GaN are 2.3 eV for holes and 0.1 for electrons, against a measured 1.2 and 2.8 (Supardan and colleagues, 2019)."], "quench_ps": 13.8, "partly_crystallised": false, "strongest_bragg_peak_of_the_cations": 0.375, "barriers_ev": {"electrons": -0.148, "holes": 1.987}, "r2scan_gap_at_one_k_point_ev": 1.444, "largest_force_left_ev_angstrom": 0.422, "structure_from_learned_potential": {"lattice_angstrom": [[9.228, 5.328, 0.0], [-9.228, 5.328, 0.0], [0.0, 0.0, 43.414]], "sites_fractional": [["Si", 0.0021, 0.5056, 0.6329], ["Si", 0.1656, 0.833, 0.6292], ["Si", 0.0002, 0.0057, 0.6321], ["Si", 0.1685, 0.3421, 0.6337], ["Si", 0.3376, 0.6717, 0.6322], ["Si", 0.3349, 0.1752, 0.6295], ["Si", 0.4989, 0.5026, 0.6312], ["Si", 0.6675, 0.8406, 0.6298], ["Si", 0.4965, 0.0069, 0.632], ["Si", 0.6677, 0.3364, 0.6315], ["Si", 0.8337, 0.67, 0.6302], ["Si", 0.8319, 0.1702, 0.6307], ["C", 0.1688, 0.6677, 0.6168], ["C", 0.331, 0.0043, 0.6166], ["C", 0.1665, 0.1737, 0.6176], ["C", 0.3339, 0.5045, 0.617], ["C", 0.4987, 0.8398, 0.6171], ["C", 0.5028, 0.3385, 0.6163], ["C", 0.6661, 0.6701, 0.6171], ["C", 0.8356, 0.0054, 0.6165], ["C", 0.6645, 0.1687, 0.6165], ["C", 0.835, 0.5026, 0.6172], ["C", 0.0004, 0.8382, 0.6166], ["C", 0.0009, 0.3381, 0.6182], ["Si", 0.167, 0.6661, 0.5733], ["Si", 0.3332, 0.0007, 0.5731], ["Si", 0.1662, 0.1682, 0.5736], ["Si", 0.333, 0.5006, 0.5736], ["Si", 0.4993, 0.8345, 0.5735], ["Si", 0.5007, 0.3343, 0.5731], ["Si", 0.6662, 0.6668, 0.5734], ["Si", 0.834, 0.0011, 0.5732], ["Si", 0.666, 0.1666, 0.5733], ["Si", 0.8338, 0.5, 0.5735], ["Si", 1.0, 0.8345, 0.5732], ["Si", 0.0005, 0.3345, 0.574], ["C", 0.1667, 0.5, 0.5589], ["C", 0.3333, 0.8333, 0.5589], ["C", 0.1667, 1.0, 0.5589], ["C", 0.3333, 0.3333, 0.5589], ["C", 0.5, 0.6667, 0.5589], ["C", 0.5, 0.1667, 0.5589], ["C", 0.6667, 0.5, 0.5589], ["C", 0.8333, 0.8333, 0.5589], ["C", 0.6667, 1.0, 0.5589], ["C", 0.8333, 0.3333, 0.5589], ["C", 0.0, 0.6667, 0.5589], ["C", 0.0, 0.1667, 0.5589], ["Si", 0.1667, 0.5, 0.5152], ["Si", 0.3333, 0.8333, 0.5152], ["Si", 0.1667, 1.0, 0.5152], ["Si", 0.3333, 0.3333, 0.5152], ["Si", 0.5, 0.6667, 0.5152], ["Si", 0.5, 0.1667, 0.5152], ["Si", 0.6667, 0.5, 0.5152], ["Si", 0.8333, 0.8333, 0.5152], ["Si", 0.6667, 1.0, 0.5152], ["Si", 0.8333, 0.3333, 0.5152], ["Si", 0.0, 0.6667, 0.5152], ["Si", 0.0, 0.1667, 0.5152], ["C", 0.1667, 0.6667, 0.5007], ["C", 0.3333, 0.0, 0.5007], ["C", 0.1667, 0.1667, 0.5007], ["C", 0.3333, 0.5, 0.5007], ["C", 0.5, 0.8333, 0.5007], ["C", 0.5, 0.3333, 0.5007], ["C", 0.6667, 0.6667, 0.5007], ["C", 0.8333, 0.0, 0.5007], ["C", 0.6667, 0.1667, 0.5007], ["C", 0.8333, 0.5, 0.5007], ["C", 0.0, 0.8333, 0.5007], ["C", 0.0, 0.3333, 0.5007], ["Si", 0.1667, 0.6667, 0.4572], ["Si", 0.3333, 0.0, 0.4572], ["Si", 0.1667, 0.1667, 0.4572], ["Si", 0.3333, 0.5, 0.4572], ["Si", 0.5, 0.8333, 0.4572], ["Si", 0.5, 0.3333, 0.4572], ["Si", 0.6667, 0.6667, 0.4572], ["Si", 0.8333, 0.0, 0.4572], ["Si", 0.6667, 0.1667, 0.4572], ["Si", 0.8333, 0.5, 0.4572], ["Si", 0.0, 0.8333, 0.4572], ["Si", 0.0, 0.3333, 0.4572], ["C", 1.0, 0.5, 0.4429], ["C", 0.1667, 0.8333, 0.4429], ["C", 0.0, 0.0, 0.4429], ["C", 0.1667, 0.3333, 0.4429], ["C", 0.3333, 0.6667, 0.4429], ["C", 0.3333, 0.1667, 0.4429], ["C", 0.5, 0.5, 0.4429], ["C", 0.6667, 0.8333, 0.4429], ["C", 0.5, 1.0, 0.4429], ["C", 0.6667, 0.3333, 0.4429], ["C", 0.8333, 0.6667, 0.4429], ["C", 0.8333, 0.1667, 0.4429], ["Si", 1.0, 0.5, 0.3992], ["Si", 0.1667, 0.8333, 0.3992], ["Si", 0.0, 0.0, 0.3992], ["Si", 0.1667, 0.3333, 0.3992], ["Si", 0.3333, 0.6667, 0.3992], ["Si", 0.3333, 0.1667, 0.3992], ["Si", 0.5, 0.5, 0.3992], ["Si", 0.6667, 0.8333, 0.3992], ["Si", 0.5, 1.0, 0.3992], ["Si", 0.6667, 0.3333, 0.3992], ["Si", 0.8333, 0.6667, 0.3992], ["Si", 0.8333, 0.1667, 0.3992], ["C", 0.1667, 0.6667, 0.3847], ["C", 0.3333, 0.0, 0.3847], ["C", 0.1667, 0.1667, 0.3847], ["C", 0.3333, 0.5, 0.3847], ["C", 0.5, 0.8333, 0.3847], ["C", 0.5, 0.3333, 0.3847], ["C", 0.6667, 0.6667, 0.3847], ["C", 0.8333, 0.0, 0.3847], ["C", 0.6667, 0.1667, 0.3847], ["C", 0.8333, 0.5, 0.3847], ["C", 0.0, 0.8333, 0.3847], ["C", 0.0, 0.3333, 0.3847], ["H", 0.1667, 0.6667, 0.3601], ["H", 0.3333, 0.0, 0.3601], ["H", 0.1667, 0.1667, 0.3601], ["H", 0.3333, 0.5, 0.3601], ["H", 0.5, 0.8333, 0.3601], ["H", 0.5, 0.3333, 0.3601], ["H", 0.6667, 0.6667, 0.3601], ["H", 0.8333, 0.0, 0.3601], ["H", 0.6667, 0.1667, 0.3601], ["H", 0.8333, 0.5, 0.3601], ["H", 0.0, 0.8333, 0.3601], ["H", 0.0, 0.3333, 0.3601], ["Si", 0.0015, 0.5062, 0.999], ["Si", 0.1701, 0.8395, 0.0011], ["Si", 0.9995, 0.0068, 0.9984], ["Si", 0.1647, 0.3345, 0.0013], ["Si", 0.3341, 0.6707, 0.0002], ["Si", 0.3323, 0.1704, 0.9998], ["Si", 0.4977, 0.5006, 0.9988], ["Si", 0.6682, 0.8354, 0.9988], ["Si", 0.5012, 0.0075, 0.9976], ["Si", 0.6663, 0.3362, 0.998], ["Si", 0.8373, 0.6702, 0.9992], ["Si", 0.832, 0.1714, 0.9995], ["C", 0.1676, 0.6704, 0.0147], ["C", 0.335, 0.0049, 0.0145], ["C", 0.1652, 0.1685, 0.0143], ["C", 0.3326, 0.502, 0.0145], ["C", 0.5018, 0.8383, 0.0128], ["C", 0.5, 0.3364, 0.014], ["C", 0.6671, 0.6673, 0.0132], ["C", 0.8332, 0.0039, 0.0138], ["C", 0.6671, 0.1707, 0.0139], ["C", 0.8339, 0.5027, 0.0134], ["C", 0.0011, 0.8396, 0.0138], ["C", 0.9996, 0.338, 0.014], ["Si", 0.1667, 0.667, 0.058], ["Si", 0.3341, 0.0011, 0.0578], ["Si", 0.1662, 0.1665, 0.0579], ["Si", 0.3334, 0.5003, 0.0579], ["Si", 0.5006, 0.8348, 0.0571], ["Si", 0.5003, 0.334, 0.0575], ["Si", 0.6667, 0.6663, 0.0573], ["Si", 0.8332, 0.0006, 0.0575], ["Si", 0.6665, 0.1672, 0.0574], ["Si", 0.8331, 0.5002, 0.0574], ["Si", 0.0, 0.8348, 0.0576], ["Si", 0.9996, 0.3344, 0.0578], ["C", 0.1667, 0.5, 0.0724], ["C", 0.3333, 0.8333, 0.0724], ["C", 0.1667, 1.0, 0.0724], ["C", 0.3333, 0.3333, 0.0724], ["C", 0.5, 0.6667, 0.0724], ["C", 0.5, 0.1667, 0.0724], ["C", 0.6667, 0.5, 0.0724], ["C", 0.8333, 0.8333, 0.0724], ["C", 0.6667, 1.0, 0.0724], ["C", 0.8333, 0.3333, 0.0724], ["C", 0.0, 0.6667, 0.0724], ["C", 0.0, 0.1667, 0.0724], ["Si", 0.1667, 0.5, 0.116], ["Si", 0.3333, 0.8333, 0.116], ["Si", 0.1667, 1.0, 0.116], ["Si", 0.3333, 0.3333, 0.116], ["Si", 0.5, 0.6667, 0.116], ["Si", 0.5, 0.1667, 0.116], ["Si", 0.6667, 0.5, 0.116], ["Si", 0.8333, 0.8333, 0.116], ["Si", 0.6667, 1.0, 0.116], ["Si", 0.8333, 0.3333, 0.116], ["Si", 0.0, 0.6667, 0.116], ["Si", 0.0, 0.1667, 0.116], ["C", 0.1667, 0.6667, 0.1305], ["C", 0.3333, 0.0, 0.1305], ["C", 0.1667, 0.1667, 0.1305], ["C", 0.3333, 0.5, 0.1305], ["C", 0.5, 0.8333, 0.1305], ["C", 0.5, 0.3333, 0.1305], ["C", 0.6667, 0.6667, 0.1305], ["C", 0.8333, 0.0, 0.1305], ["C", 0.6667, 0.1667, 0.1305], ["C", 0.8333, 0.5, 0.1305], ["C", 0.0, 0.8333, 0.1305], ["C", 0.0, 0.3333, 0.1305], ["Si", 0.1667, 0.6667, 0.174], ["Si", 0.3333, 0.0, 0.174], ["Si", 0.1667, 0.1667, 0.174], ["Si", 0.3333, 0.5, 0.174], ["Si", 0.5, 0.8333, 0.174], ["Si", 0.5, 0.3333, 0.174], ["Si", 0.6667, 0.6667, 0.174], ["Si", 0.8333, 0.0, 0.174], ["Si", 0.6667, 0.1667, 0.174], ["Si", 0.8333, 0.5, 0.174], ["Si", 0.0, 0.8333, 0.174], ["Si", 0.0, 0.3333, 0.174], ["C", 1.0, 0.5, 0.1884], ["C", 0.1667, 0.8333, 0.1884], ["C", 0.0, 0.0, 0.1884], ["C", 0.1667, 0.3333, 0.1884], ["C", 0.3333, 0.6667, 0.1884], ["C", 0.3333, 0.1667, 0.1884], ["C", 0.5, 0.5, 0.1884], ["C", 0.6667, 0.8333, 0.1884], ["C", 0.5, 1.0, 0.1884], ["C", 0.6667, 0.3333, 0.1884], ["C", 0.8333, 0.6667, 0.1884], ["C", 0.8333, 0.1667, 0.1884], ["Si", 1.0, 0.5, 0.232], ["Si", 0.1667, 0.8333, 0.232], ["Si", 0.0, 0.0, 0.232], ["Si", 0.1667, 0.3333, 0.232], ["Si", 0.3333, 0.6667, 0.232], ["Si", 0.3333, 0.1667, 0.232], ["Si", 0.5, 0.5, 0.232], ["Si", 0.6667, 0.8333, 0.232], ["Si", 0.5, 1.0, 0.232], ["Si", 0.6667, 0.3333, 0.232], ["Si", 0.8333, 0.6667, 0.232], ["Si", 0.8333, 0.1667, 0.232], ["C", 0.1667, 0.6667, 0.2465], ["C", 0.3333, 0.0, 0.2465], ["C", 0.1667, 0.1667, 0.2465], ["C", 0.3333, 0.5, 0.2465], ["C", 0.5, 0.8333, 0.2465], ["C", 0.5, 0.3333, 0.2465], ["C", 0.6667, 0.6667, 0.2465], ["C", 0.8333, 0.0, 0.2465], ["C", 0.6667, 0.1667, 0.2465], ["C", 0.8333, 0.5, 0.2465], ["C", 0.0, 0.8333, 0.2465], ["C", 0.0, 0.3333, 0.2465], ["H", 0.1667, 0.6667, 0.2712], ["H", 0.3333, 0.0, 0.2712], ["H", 0.1667, 0.1667, 0.2712], ["H", 0.3333, 0.5, 0.2712], ["H", 0.5, 0.8333, 0.2712], ["H", 0.5, 0.3333, 0.2712], ["H", 0.6667, 0.6667, 0.2712], ["H", 0.8333, 0.0, 0.2712], ["H", 0.6667, 0.1667, 0.2712], ["H", 0.8333, 0.5, 0.2712], ["H", 0.0, 0.8333, 0.2712], ["H", 0.0, 0.3333, 0.2712], ["O", 0.3972, 0.5369, 0.8933], ["Zr", 0.1851, 0.5367, 0.7046], ["O", 0.1542, 0.0731, 0.8739], ["O", 0.5384, 0.0011, 0.8527], ["O", 0.3391, 0.1851, 0.6678], ["O", 0.8808, 0.0046, 0.9037], ["Zr", 0.2597, 0.4441, 0.7737], ["Zr", 0.907, 0.953, 0.8019], ["O", 0.4827, 0.0224, 0.6704], ["O", 0.7061, 0.6955, 0.9002], ["O", 0.0786, 0.6324, 0.725], ["O", 0.1278, 0.364, 0.906], ["O", 0.2619, 0.3482, 0.8413], ["O", 0.2771, 0.2698, 0.7745], ["O", 0.7951, 0.2816, 0.7371], ["O", 0.1979, 0.684, 0.9112], ["O", 0.3587, 0.0224, 0.7354], ["Zr", 0.8273, 0.8214, 0.9336], ["O", 0.6016, 0.1019, 0.7786], ["Ti", 0.7751, 0.0925, 0.7587], ["O", 0.475, 0.4947, 0.9608], ["Ti", 0.0646, 0.8773, 0.8705], ["O", 0.9307, 0.8127, 0.8382], ["O", 0.001, 0.0139, 0.6698], ["O", 0.3229, 0.4694, 0.7229], ["O", 0.7264, 0.467, 0.7816], ["O", 0.4993, 0.0272, 0.9607], ["Zr", 0.216, 0.7193, 0.8172], ["O", 0.7657, 0.738, 0.7876], ["O", 0.8619, 0.685, 0.9612], ["O", 0.0174, 0.5243, 0.6711], ["O", 0.5223, 0.3367, 0.8998], ["Ti", 0.5852, 0.7391, 0.8048], ["O", 0.6641, 0.8972, 0.7713], ["O", 0.2052, 0.1455, 0.7176], ["O", 0.1968, 0.8384, 0.8539], ["O", 0.0898, 0.4316, 0.7483], ["Ti", 0.9687, 0.6786, 0.6976], ["O", 0.1804, 0.3625, 0.6716], ["O", 0.4836, 0.5768, 0.7769], ["O", 0.9981, 0.7856, 0.9076], ["Zr", 0.5431, 0.783, 0.7036], ["Zr", 0.3173, 0.5012, 0.9376], ["O", 0.7613, 0.498, 0.8604], ["Zr", 0.2236, 0.0666, 0.7675], ["Zr", 0.2751, 0.0031, 0.6941], ["O", 0.7307, 0.9083, 0.8321], ["Zr", 0.8024, 0.6053, 0.8188], ["O", 0.4838, 0.4868, 0.6687], ["O", 0.0128, 0.9702, 0.7593], ["O", 0.0087, 0.5253, 0.9609], ["O", 0.5058, 0.3696, 0.7238], ["Zr", 0.2142, 0.4811, 0.8648], ["O", 0.3293, 0.1736, 0.9621], ["Ti", 0.0681, 0.691, 0.9373], ["O", 0.0001, 0.6233, 0.7972], ["O", 0.1685, 0.8236, 0.667], ["O", 0.1716, 0.8353, 0.9631], ["O", 0.055, 0.8677, 0.7111], ["O", 0.1579, 0.3269, 0.9627], ["O", 0.603, 0.605, 0.8335], ["O", 0.4298, 0.2105, 0.8266], ["O", 0.6, 0.9888, 0.7221], ["O", 0.6529, 0.7039, 0.7219], ["O", 0.3298, 0.66, 0.9624], ["O", 0.5606, 0.8693, 0.9011], ["O", 0.3257, 0.6928, 0.8543], ["Ti", 0.0044, 0.0208, 0.7131], ["O", 0.9074, 0.1378, 0.7881], ["O", 0.1278, 0.0542, 0.8119], ["O", 0.3762, 0.0269, 0.9027], ["O", 0.2829, 0.9098, 0.7887], ["O", 0.9917, 0.0185, 0.9597], ["Zr", 0.481, 0.1842, 0.9347], ["O", 0.8465, 0.6711, 0.6674], ["Zr", 0.4432, 0.9027, 0.7607], ["Zr", 0.6879, 0.1859, 0.6968], ["O", 0.3492, 0.6742, 0.6707], ["O", 0.3576, 0.7298, 0.7303], ["O", 0.7735, 0.2838, 0.8305], ["O", 0.8826, 0.0799, 0.7251], ["O", 0.8124, 0.2111, 0.8905], ["Zr", 0.9796, 0.1874, 0.9311], ["O", 0.6641, 0.8501, 0.6667], ["O", 0.82, 0.1722, 0.6683], ["O", 0.6687, 0.3259, 0.6691], ["O", 0.0248, 0.4882, 0.8602], ["Zr", 0.3711, 0.8534, 0.8892], ["O", 0.6557, 0.3308, 0.9608], ["O", 0.8268, 0.5739, 0.7277], ["O", 0.8449, 0.183, 0.9615], ["Ti", 0.8401, 0.3716, 0.8671], ["Zr", 0.5768, 0.5198, 0.8794], ["Zr", 0.715, 0.9942, 0.875], ["O", 0.6846, 0.8297, 0.9614], ["Zr", 0.9249, 0.4918, 0.7571], ["O", 0.1912, 0.5153, 0.8092], ["Zr", 0.5701, 0.1438, 0.8214], ["Ti", 0.3662, 0.3549, 0.6982], ["O", 0.4241, 0.7756, 0.7987], ["Zr", 0.6334, 0.5471, 0.7492], ["Ti", 0.2561, 0.1796, 0.8408]]}, "structure_after_r2scan": {"lattice_angstrom": [[9.228, 5.328, 0.0], [-9.228, 5.328, 0.0], [0.0, 0.0, 43.414]], "sites_fractional": [["Si", 0.0013, 0.5011, 0.6324], ["Si", 0.165, 0.8279, 0.6291], ["Si", 0.9997, 0.9994, 0.6321], ["Si", 0.1674, 0.3361, 0.6333], ["Si", 0.3361, 0.6656, 0.6321], ["Si", 0.3334, 0.169, 0.6295], ["Si", 0.4982, 0.4977, 0.6313], ["Si", 0.6676, 0.836, 0.6302], ["Si", 0.4959, 0.001, 0.632], ["Si", 0.6676, 0.3306, 0.6323], ["Si", 0.8332, 0.6658, 0.6305], ["Si", 0.832, 0.1651, 0.6312], ["C", 0.1684, 0.6635, 0.6166], ["C", 0.3308, 0.9998, 0.6166], ["C", 0.1656, 0.1685, 0.6176], ["C", 0.3332, 0.4995, 0.6169], ["C", 0.4984, 0.8349, 0.6174], ["C", 0.5024, 0.3335, 0.6169], ["C", 0.6656, 0.6661, 0.6174], ["C", 0.8353, 0.001, 0.6167], ["C", 0.6647, 0.1642, 0.6169], ["C", 0.8334, 0.4982, 0.6174], ["C", 0.9999, 0.8333, 0.6165], ["C", 0.9998, 0.3335, 0.6183], ["Si", 0.1669, 0.6653, 0.5732], ["Si", 0.3331, 1.0, 0.573], ["Si", 0.166, 0.1672, 0.5736], ["Si", 0.3329, 0.4998, 0.5735], ["Si", 0.4992, 0.8337, 0.5735], ["Si", 0.5008, 0.3336, 0.5733], ["Si", 0.6661, 0.6661, 0.5735], ["Si", 0.834, 0.0004, 0.5733], ["Si", 0.666, 0.1659, 0.5734], ["Si", 0.8333, 0.4991, 0.5736], ["Si", 0.9998, 0.8336, 0.5731], ["Si", 0.0002, 0.3336, 0.5739], ["C", 0.1667, 0.5, 0.5589], ["C", 0.3333, 0.8333, 0.5589], ["C", 0.1667, 1.0, 0.5589], ["C", 0.3333, 0.3333, 0.5589], ["C", 0.5, 0.6667, 0.5589], ["C", 0.5, 0.1667, 0.5589], ["C", 0.6667, 0.5, 0.5589], ["C", 0.8333, 0.8333, 0.5589], ["C", 0.6667, 1.0, 0.5589], ["C", 0.8333, 0.3333, 0.5589], ["C", 0.0, 0.6667, 0.5589], ["C", 0.0, 0.1667, 0.5589], ["Si", 0.1667, 0.5, 0.5152], ["Si", 0.3333, 0.8333, 0.5152], ["Si", 0.1667, 1.0, 0.5152], ["Si", 0.3333, 0.3333, 0.5152], ["Si", 0.5, 0.6667, 0.5152], ["Si", 0.5, 0.1667, 0.5152], ["Si", 0.6667, 0.5, 0.5152], ["Si", 0.8333, 0.8333, 0.5152], ["Si", 0.6667, 1.0, 0.5152], ["Si", 0.8333, 0.3333, 0.5152], ["Si", 0.0, 0.6667, 0.5152], ["Si", 0.0, 0.1667, 0.5152], ["C", 0.1667, 0.6667, 0.5007], ["C", 0.3333, 0.0, 0.5007], ["C", 0.1667, 0.1667, 0.5007], ["C", 0.3333, 0.5, 0.5007], ["C", 0.5, 0.8333, 0.5007], ["C", 0.5, 0.3333, 0.5007], ["C", 0.6667, 0.6667, 0.5007], ["C", 0.8333, 0.0, 0.5007], ["C", 0.6667, 0.1667, 0.5007], ["C", 0.8333, 0.5, 0.5007], ["C", 0.0, 0.8333, 0.5007], ["C", 0.0, 0.3333, 0.5007], ["Si", 0.1667, 0.6667, 0.4572], ["Si", 0.3333, 0.0, 0.4572], ["Si", 0.1667, 0.1667, 0.4572], ["Si", 0.3333, 0.5, 0.4572], ["Si", 0.5, 0.8333, 0.4572], ["Si", 0.5, 0.3333, 0.4572], ["Si", 0.6667, 0.6667, 0.4572], ["Si", 0.8333, 0.0, 0.4572], ["Si", 0.6667, 0.1667, 0.4572], ["Si", 0.8333, 0.5, 0.4572], ["Si", 0.0, 0.8333, 0.4572], ["Si", 0.0, 0.3333, 0.4572], ["C", 1.0, 0.5, 0.4429], ["C", 0.1667, 0.8333, 0.4429], ["C", 0.0, 0.0, 0.4429], ["C", 0.1667, 0.3333, 0.4429], ["C", 0.3333, 0.6667, 0.4429], ["C", 0.3333, 0.1667, 0.4429], ["C", 0.5, 0.5, 0.4429], ["C", 0.6667, 0.8333, 0.4429], ["C", 0.5, 1.0, 0.4429], ["C", 0.6667, 0.3333, 0.4429], ["C", 0.8333, 0.6667, 0.4429], ["C", 0.8333, 0.1667, 0.4429], ["Si", 1.0, 0.5, 0.3992], ["Si", 0.1667, 0.8333, 0.3992], ["Si", 0.0, 0.0, 0.3992], ["Si", 0.1667, 0.3333, 0.3992], ["Si", 0.3333, 0.6667, 0.3992], ["Si", 0.3333, 0.1667, 0.3992], ["Si", 0.5, 0.5, 0.3992], ["Si", 0.6667, 0.8333, 0.3992], ["Si", 0.5, 1.0, 0.3992], ["Si", 0.6667, 0.3333, 0.3992], ["Si", 0.8333, 0.6667, 0.3992], ["Si", 0.8333, 0.1667, 0.3992], ["C", 0.1667, 0.6667, 0.3847], ["C", 0.3333, 0.0, 0.3847], ["C", 0.1667, 0.1667, 0.3847], ["C", 0.3333, 0.5, 0.3847], ["C", 0.5, 0.8333, 0.3847], ["C", 0.5, 0.3333, 0.3847], ["C", 0.6667, 0.6667, 0.3847], ["C", 0.8333, 0.0, 0.3847], ["C", 0.6667, 0.1667, 0.3847], ["C", 0.8333, 0.5, 0.3847], ["C", 0.0, 0.8333, 0.3847], ["C", 0.0, 0.3333, 0.3847], ["H", 0.1667, 0.6667, 0.3601], ["H", 0.3333, 0.0, 0.3601], ["H", 0.1667, 0.1667, 0.3601], ["H", 0.3333, 0.5, 0.3601], ["H", 0.5, 0.8333, 0.3601], ["H", 0.5, 0.3333, 0.3601], ["H", 0.6667, 0.6667, 0.3601], ["H", 0.8333, 0.0, 0.3601], ["H", 0.6667, 0.1667, 0.3601], ["H", 0.8333, 0.5, 0.3601], ["H", 0.0, 0.8333, 0.3601], ["H", 0.0, 0.3333, 0.3601], ["Si", 0.9998, 0.5018, 0.0001], ["Si", 0.1687, 0.8348, 0.0013], ["Si", 0.9997, 0.0009, 0.9998], ["Si", 0.1669, 0.3332, 0.0023], ["Si", 0.333, 0.6665, 0.0004], ["Si", 0.333, 0.1669, 0.9994], ["Si", 0.4971, 0.4981, 0.9991], ["Si", 0.668, 0.8319, 0.9993], ["Si", 0.5012, 0.0031, 0.9982], ["Si", 0.665, 0.332, 0.9984], ["Si", 0.8345, 0.6658, 0.0001], ["Si", 0.8335, 0.1687, 0.0], ["C", 0.1672, 0.6672, 0.0149], ["C", 0.3345, 0.0014, 0.0143], ["C", 0.1661, 0.1654, 0.0144], ["C", 0.3333, 0.5002, 0.0151], ["C", 0.5014, 0.8347, 0.0129], ["C", 0.4993, 0.3336, 0.0139], ["C", 0.666, 0.6644, 0.0137], ["C", 0.8333, 0.0007, 0.014], ["C", 0.6676, 0.1674, 0.014], ["C", 0.8321, 0.4988, 0.0139], ["C", 0.0003, 0.8349, 0.0143], ["C", 0.0002, 0.335, 0.0145], ["Si", 0.1667, 0.6666, 0.0581], ["Si", 0.3338, 0.0004, 0.0577], ["Si", 0.1666, 0.1659, 0.058], ["Si", 0.3335, 0.5, 0.0582], ["Si", 0.5004, 0.834, 0.0572], ["Si", 0.5, 0.3334, 0.0574], ["Si", 0.6662, 0.6656, 0.0575], ["Si", 0.833, 1.0, 0.0577], ["Si", 0.6667, 0.1666, 0.0575], ["Si", 0.8325, 0.4993, 0.0576], ["Si", 1.0, 0.8339, 0.0579], ["Si", 0.9997, 0.3338, 0.0581], ["C", 0.1667, 0.5, 0.0724], ["C", 0.3333, 0.8333, 0.0724], ["C", 0.1667, 1.0, 0.0724], ["C", 0.3333, 0.3333, 0.0724], ["C", 0.5, 0.6667, 0.0724], ["C", 0.5, 0.1667, 0.0724], ["C", 0.6667, 0.5, 0.0724], ["C", 0.8333, 0.8333, 0.0724], ["C", 0.6667, 1.0, 0.0724], ["C", 0.8333, 0.3333, 0.0724], ["C", 0.0, 0.6667, 0.0724], ["C", 0.0, 0.1667, 0.0724], ["Si", 0.1667, 0.5, 0.116], ["Si", 0.3333, 0.8333, 0.116], ["Si", 0.1667, 1.0, 0.116], ["Si", 0.3333, 0.3333, 0.116], ["Si", 0.5, 0.6667, 0.116], ["Si", 0.5, 0.1667, 0.116], ["Si", 0.6667, 0.5, 0.116], ["Si", 0.8333, 0.8333, 0.116], ["Si", 0.6667, 1.0, 0.116], ["Si", 0.8333, 0.3333, 0.116], ["Si", 0.0, 0.6667, 0.116], ["Si", 0.0, 0.1667, 0.116], ["C", 0.1667, 0.6667, 0.1305], ["C", 0.3333, 0.0, 0.1305], ["C", 0.1667, 0.1667, 0.1305], ["C", 0.3333, 0.5, 0.1305], ["C", 0.5, 0.8333, 0.1305], ["C", 0.5, 0.3333, 0.1305], ["C", 0.6667, 0.6667, 0.1305], ["C", 0.8333, 0.0, 0.1305], ["C", 0.6667, 0.1667, 0.1305], ["C", 0.8333, 0.5, 0.1305], ["C", 0.0, 0.8333, 0.1305], ["C", 0.0, 0.3333, 0.1305], ["Si", 0.1667, 0.6667, 0.174], ["Si", 0.3333, 0.0, 0.174], ["Si", 0.1667, 0.1667, 0.174], ["Si", 0.3333, 0.5, 0.174], ["Si", 0.5, 0.8333, 0.174], ["Si", 0.5, 0.3333, 0.174], ["Si", 0.6667, 0.6667, 0.174], ["Si", 0.8333, 0.0, 0.174], ["Si", 0.6667, 0.1667, 0.174], ["Si", 0.8333, 0.5, 0.174], ["Si", 0.0, 0.8333, 0.174], ["Si", 0.0, 0.3333, 0.174], ["C", 1.0, 0.5, 0.1884], ["C", 0.1667, 0.8333, 0.1884], ["C", 0.0, 0.0, 0.1884], ["C", 0.1667, 0.3333, 0.1884], ["C", 0.3333, 0.6667, 0.1884], ["C", 0.3333, 0.1667, 0.1884], ["C", 0.5, 0.5, 0.1884], ["C", 0.6667, 0.8333, 0.1884], ["C", 0.5, 1.0, 0.1884], ["C", 0.6667, 0.3333, 0.1884], ["C", 0.8333, 0.6667, 0.1884], ["C", 0.8333, 0.1667, 0.1884], ["Si", 1.0, 0.5, 0.232], ["Si", 0.1667, 0.8333, 0.232], ["Si", 0.0, 0.0, 0.232], ["Si", 0.1667, 0.3333, 0.232], ["Si", 0.3333, 0.6667, 0.232], ["Si", 0.3333, 0.1667, 0.232], ["Si", 0.5, 0.5, 0.232], ["Si", 0.6667, 0.8333, 0.232], ["Si", 0.5, 1.0, 0.232], ["Si", 0.6667, 0.3333, 0.232], ["Si", 0.8333, 0.6667, 0.232], ["Si", 0.8333, 0.1667, 0.232], ["C", 0.1667, 0.6667, 0.2465], ["C", 0.3333, 0.0, 0.2465], ["C", 0.1667, 0.1667, 0.2465], ["C", 0.3333, 0.5, 0.2465], ["C", 0.5, 0.8333, 0.2465], ["C", 0.5, 0.3333, 0.2465], ["C", 0.6667, 0.6667, 0.2465], ["C", 0.8333, 0.0, 0.2465], ["C", 0.6667, 0.1667, 0.2465], ["C", 0.8333, 0.5, 0.2465], ["C", 0.0, 0.8333, 0.2465], ["C", 0.0, 0.3333, 0.2465], ["H", 0.1667, 0.6667, 0.2712], ["H", 0.3333, 0.0, 0.2712], ["H", 0.1667, 0.1667, 0.2712], ["H", 0.3333, 0.5, 0.2712], ["H", 0.5, 0.8333, 0.2712], ["H", 0.5, 0.3333, 0.2712], ["H", 0.6667, 0.6667, 0.2712], ["H", 0.8333, 0.0, 0.2712], ["H", 0.6667, 0.1667, 0.2712], ["H", 0.8333, 0.5, 0.2712], ["H", 0.0, 0.8333, 0.2712], ["H", 0.0, 0.3333, 0.2712], ["O", 0.3996, 0.5091, 0.8929], ["Zr", 0.1833, 0.5184, 0.7046], ["O", 0.111, 0.9981, 0.8733], ["O", 0.5126, 0.9374, 0.8507], ["O", 0.3337, 0.1726, 0.6679], ["O", 0.8631, 0.0048, 0.9067], ["Zr", 0.2496, 0.4026, 0.7723], ["Zr", 0.8831, 0.9053, 0.8002], ["O", 0.4816, 0.0115, 0.6708], ["O", 0.7063, 0.7192, 0.8955], ["O", 0.0763, 0.6114, 0.7249], ["O", 0.1277, 0.3437, 0.9069], ["O", 0.2541, 0.2849, 0.8472], ["O", 0.2657, 0.2296, 0.7759], ["O", 0.783, 0.2472, 0.7382], ["O", 0.1847, 0.6669, 0.9121], ["O", 0.352, 0.999, 0.736], ["Zr", 0.8239, 0.8139, 0.9336], ["O", 0.5906, 0.0569, 0.7833], ["Ti", 0.7653, 0.0638, 0.7595], ["O", 0.4751, 0.4945, 0.9611], ["Ti", 0.0224, 0.8049, 0.8683], ["O", 0.909, 0.7647, 0.8336], ["O", 0.0014, 0.9995, 0.67], ["O", 0.3138, 0.4424, 0.7231], ["O", 0.7189, 0.4341, 0.7763], ["O", 0.5002, 0.0196, 0.9611], ["Zr", 0.2009, 0.6703, 0.8166], ["O", 0.7477, 0.688, 0.7862], ["O", 0.8514, 0.6768, 0.9622], ["O", 0.0151, 0.5165, 0.6707], ["O", 0.5485, 0.33, 0.8995], ["Ti", 0.5711, 0.7027, 0.8016], ["O", 0.6669, 0.8605, 0.7728], ["O", 0.1945, 0.1201, 0.7183], ["O", 0.1702, 0.7869, 0.8526], ["O", 0.0827, 0.4058, 0.7479], ["Ti", 0.9683, 0.6583, 0.6964], ["O", 0.1785, 0.3509, 0.6713], ["O", 0.4736, 0.5343, 0.776], ["O", 0.9759, 0.7537, 0.9094], ["Zr", 0.5399, 0.7644, 0.7028], ["Zr", 0.3191, 0.4983, 0.9368], ["O", 0.7995, 0.519, 0.8666], ["Zr", 0.2062, 0.0257, 0.7683], ["Zr", 0.2717, 0.9897, 0.6945], ["O", 0.705, 0.8489, 0.8323], ["Zr", 0.7793, 0.5478, 0.8177], ["O", 0.4831, 0.4818, 0.669], ["O", 0.9954, 0.9343, 0.7591], ["O", 0.0024, 0.5147, 0.9622], ["O", 0.4955, 0.3422, 0.7219], ["Zr", 0.2107, 0.4367, 0.8632], ["O", 0.333, 0.1677, 0.9615], ["Ti", 0.0598, 0.6775, 0.9384], ["O", 0.9897, 0.5718, 0.797], ["O", 0.1689, 0.8157, 0.6668], ["O", 0.1658, 0.8267, 0.9633], ["O", 0.056, 0.8472, 0.7122], ["O", 0.1661, 0.3276, 0.964], ["O", 0.592, 0.5452, 0.8337], ["O", 0.3999, 0.1275, 0.8258], ["O", 0.5918, 0.9631, 0.7238], ["O", 0.6475, 0.685, 0.7216], ["O", 0.3263, 0.6519, 0.9628], ["O", 0.5278, 0.8328, 0.9037], ["O", 0.3066, 0.6495, 0.8549], ["Ti", 0.996, 0.9942, 0.713], ["O", 0.8878, 0.1021, 0.7904], ["O", 0.1054, 0.0134, 0.8116], ["O", 0.3791, 0.0156, 0.9006], ["O", 0.2531, 0.8537, 0.7866], ["O", 0.9945, 0.0066, 0.9607], ["Zr", 0.4842, 0.1705, 0.9345], ["O", 0.8467, 0.6657, 0.6678], ["Zr", 0.4251, 0.8725, 0.7607], ["Zr", 0.6808, 0.1647, 0.6966], ["O", 0.3458, 0.6628, 0.6706], ["O", 0.3538, 0.7035, 0.7301], ["O", 0.7424, 0.3232, 0.8276], ["O", 0.8754, 0.0532, 0.7265], ["O", 0.75, 0.1613, 0.8743], ["Zr", 0.9927, 0.1745, 0.9348], ["O", 0.6666, 0.8447, 0.6672], ["O", 0.8213, 0.1615, 0.6691], ["O", 0.6692, 0.3135, 0.67], ["O", 0.0151, 0.4328, 0.8586], ["Zr", 0.352, 0.8299, 0.8873], ["O", 0.6522, 0.3218, 0.9613], ["O", 0.8229, 0.5482, 0.7248], ["O", 0.8522, 0.1797, 0.962], ["Ti", 0.8296, 0.356, 0.8658], ["Zr", 0.5898, 0.5125, 0.8802], ["Zr", 0.6866, 0.93, 0.876], ["O", 0.6862, 0.8252, 0.962], ["Zr", 0.9162, 0.4625, 0.7554], ["O", 0.1932, 0.4658, 0.8109], ["Zr", 0.5748, 0.113, 0.8262], ["Ti", 0.3621, 0.3386, 0.6964], ["O", 0.4093, 0.7321, 0.7964], ["Zr", 0.6312, 0.5219, 0.7468], ["Ti", 0.234, 0.1125, 0.8427]]}, "definitions": "The barrier for holes is the channel's valence edge less the insulator's, and that for electrons is the insulator's conduction edge less the channel's. By our own rule, the glass's valence edge passes over one filled level for every 20 anions, which in oxides usually puts it 0.2 to 0.7 eV under the highest, and with nitrogen can put it further. Its conduction edge passes over up to as many empty levels that are spread over fewer than ten atoms.", "run_times": ["r²SCAN and HSE06 on the channel's crystal (8 atoms): 8 s on 16 vCPUs (Intel Xeon).", "melt, quench and vibrations of the glass with PET-MAD, 6 runs (99 atoms): 1,515 to 1,631 s each on 4 vCPUs (AMD EPYC).", "r²SCAN relaxation of the glass in the DFT code, 6 runs (99 atoms): 95 to 451 s each on 16 vCPUs (AMD EPYC, Intel Xeon).", "levels of the glass in the DFT code, once with HSE06 and twice with dielectric-dependent PBE0, 6 runs (99 atoms): 178 to 382 s each on 16 vCPUs (AMD EPYC, Intel Xeon).", "melt and quench of the insulator on the channel with PET-MAD, 10 runs (270 atoms): 602 to 2,351 s each on 16 vCPUs (AMD EPYC, Intel Xeon).", "r²SCAN relaxation of the stack in the DFT code, 10 runs (366 atoms): 251 to 427 s each on 16 vCPUs (Intel Xeon)."]}